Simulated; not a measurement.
{"material": "amorphous B₄₅Si₃₂N₂₃ at 2.459 g/cm³", "family": "covalent amorphous films", "design": {"base": "B", "second": "N", "second_percent": 23, "third": "Si", "third_percent": 32, "fourth": null, "fourth_percent": 0, "packing": 92}, "nominal_atomic_percent": {"B": 45.0, "N": 23.0, "Si": 32.0}, "method": "One cell of this glass, which learned potentials quenched from the melt and DFT then relaxed. One cell's values scatter about the glass's. Springs hindered gas molecules from forming while it was hot, and where there is Si they also hinder any O from bonding to C or H. The density is an input. So fast a quench leaves far more dangling bonds than a real film has, and the composition may really crystallise or unmix. VASP then calculated the cells in r²SCAN+rVV10 at one k-point, without spin. A cell counts as relaxed if no force is over 0.15 eV/Å. A learned potential proposes how the ions follow a strain or a field, and directions in which it slides are pinned. That can leave one cell's modulus a fifth too high. The moduli are Voigt's averages, an upper bound. Neighbours are counted within 0.4 Å of the sum of their covalent radii but not across four-membered rings, and their means are over the atoms other than hydrogen. The mean bond length averages each kind of bond's median, and leaves out bonds to hydrogen. The formation energy is from the elements' crystals and molecules, whose runs had their own cutoff and k-meshes, with no correction. The electrons' responses are plain r²SCAN's. The spectrum is of independent electrons on a finer mesh, with the empty bands raised by HSE06's shift. The index is at 633 nm, from ε∞ in a finite field, with that spectrum's dispersion. A defect's absorption can pull a cell's index below √ε∞.", "check_against_measurements": {"summary": "Against measurements on deposited films, at their measured densities, this method's mean error, and its root-mean-square error in a change, were: Young's modulus 15% high and 31% (9 cases, and 4 with no value); index 31% high and 76% (10 cases, and 7 with no value); dielectric constant κ 4% low and 23% (13 cases, and 1 with no value). Over amorphous materials of all sorts, they were 1% high and 2% for 50 bond lengths, and 1% high and 13% for 53 coordination numbers. The index did no better than predicting no change. No formation energy or thermal conductivity was compared.", "properties": {"Young's modulus": {"bar": "missed, with an error in a change of 31%, against a bar of 22% and 143% for predicting no change", "least_change_taken_as_resolved": "37%"}, "dielectric constant κ": {"bar": "missed, with an error in a change of 23%, against a bar of 15% and 40% for predicting no change", "least_change_taken_as_resolved": "27%"}, "mean bond length": {"bar": "missed, with an error in a change of 2.7% among films, against a bar of 2% and 22% for predicting no change", "least_change_taken_as_resolved": "4%"}, "mean coordination number": {"bar": "missed, with an error in a change of 13% (15% among films), against a bar of 10% and 69% for predicting no change", "least_change_taken_as_resolved": "17%"}}, "failed": {"refractive index": "an error in a change of 76%, against a bar of 3.5% and 18% for predicting no change"}}, "caution": "Some of these results are doubtful; see the notes after them.", "atoms_in_the_cell": {"B": 45, "N": 23, "Si": 32}, "density_g_per_cm3": 2.459, "youngs_modulus_gpa": 188.197, "mean_coordination": 4.12, "mean_bond_length_angstrom": 1.865, "formation_energy_ev_per_atom": -0.215, "pressure_gpa": -1.593, "bulk_modulus_gpa": 119.045, "shear_modulus_gpa": 76.099, "failures": [], "structure_from_the_learned_potential": {"cubic_cell_side_angstrom": 10.486, "positions_angstrom": {"B": [[3.772, 4.901, 2.78], [1.131, 0.078, 8.188], [7.703, 4.555, 4.4], [6.728, 3.716, 9.149], [7.485, 5.254, 5.966], [0.07, 1.939, 6.38], [3.393, 10.04, 2.709], [10.006, 4.008, 0.787], [5.946, 3.791, 3.048], [1.603, 1.169, 6.798], [5.78, 5.919, 1.736], [10.353, 7.89, 2.437], [8.491, 0.055, 1.596], [5.868, 5.203, 9.606], [4.47, 6.185, 5.736], [2.455, 3.983, 6.644], [9.375, 1.124, 7.443], [6.605, 7.443, 1.544], [1.898, 6.569, 3.241], [6.008, 7.97, 5.433], [1.05, 2.695, 2.486], [6.758, 6.853, 6.561], [0.446, 1.681, 8.078], [7.12, 6.36, 9.44], [9.586, 8.967, 6.173], [8.685, 4.807, 7.144], [7.481, 7.245, 8.138], [1.111, 3.187, 7.323], [6.826, 7.869, 3.034], [8.411, 3.983, 8.632], [5.84, 6.328, 8.142], [2.043, 9.01, 2.749], [5.803, 5.371, 6.578], [5.579, 4.431, 8.033], [3.915, 8.034, 3.928], [8.511, 6.587, 6.766], [8.282, 0.93, 0.042], [8.725, 5.895, 8.683], [7.043, 0.316, 2.433], [7.95, 4.8, 2.013], [7.882, 4.901, 9.987], [7.159, 3.826, 7.309], [8.686, 9.699, 0.021], [9.937, 9.961, 7.606], [7.751, 9.571, 4.48]], "N": [[6.499, 4.731, 2.088], [0.646, 9.119, 2.469], [2.594, 5.295, 3.5], [4.273, 1.3, 4.872], [8.552, 5.025, 3.29], [0.206, 3.827, 2.079], [4.316, 5.746, 1.724], [4.357, 9.384, 3.52], [7.057, 8.293, 4.281], [8.669, 4.617, 0.764], [0.476, 6.618, 2.845], [2.005, 2.702, 3.607], [8.954, 9.824, 5.121], [6.916, 3.308, 4.017], [4.493, 3.627, 3.13], [4.73, 7.243, 4.813], [9.591, 7.461, 6.226], [0.335, 4.591, 4.762], [6.886, 0.28, 3.93], [5.558, 9.376, 5.907], [2.608, 7.789, 3.334], [3.744, 0.918, 2.138], [0.975, 1.43, 1.739]], "Si": [[10.3, 9.186, 9.464], [3.57, 1.292, 6.556], [3.937, 3.257, 7.819], [2.703, 5.971, 6.804], [10.245, 5.085, 3.253], [2.419, 1.186, 0.83], [3.64, 2.171, 3.51], [0.752, 3.506, 9.465], [8.542, 8.315, 1.494], [5.62, 8.84, 0.463], [2.003, 4.127, 4.672], [3.431, 8.25, 10.339], [4.466, 9.672, 7.232], [3.009, 3.05, 10.03], [2.415, 6.349, 9.506], [5.25, 10.386, 4.598], [6.196, 0.376, 8.256], [10.354, 0.259, 2.439], [4.088, 5.073, 0.117], [2.047, 9.961, 9.829], [0.733, 7.278, 6.896], [7.581, 1.856, 4.643], [7.467, 1.815, 6.937], [7.276, 9.02, 9.218], [4.162, 7.541, 8.176], [10.174, 3.964, 6.213], [0.099, 6.846, 9.106], [1.236, 9.558, 6.458], [9.214, 2.15, 9.241], [6.459, 1.847, 10.018], [5.466, 0.651, 1.255], [9.749, 0.951, 4.728]]}}, "structure_relaxed_by_dft": {"cubic_cell_side_angstrom": 10.486, "positions_angstrom": {"B": [[3.781, 4.897, 2.763], [1.062, 0.128, 8.205], [7.731, 4.609, 4.43], [6.72, 3.685, 9.194], [7.564, 5.296, 5.999], [10.44, 1.937, 6.31], [3.382, 10.032, 2.719], [9.957, 3.989, 0.839], [5.948, 3.806, 3.068], [1.561, 1.189, 6.757], [5.791, 5.939, 1.743], [10.358, 7.88, 2.404], [8.469, 10.46, 1.607], [5.936, 5.133, 9.681], [4.536, 6.152, 5.7], [2.421, 4.037, 6.616], [9.376, 1.152, 7.522], [6.609, 7.453, 1.47], [1.909, 6.571, 3.221], [6.063, 7.933, 5.383], [1.03, 2.694, 2.516], [6.788, 6.828, 6.535], [0.44, 1.801, 8.182], [7.105, 6.351, 9.466], [9.573, 9.04, 6.187], [8.745, 4.807, 7.192], [7.488, 7.257, 8.18], [1.225, 2.89, 7.029], [6.886, 7.883, 2.972], [8.427, 3.984, 8.67], [5.846, 6.3, 8.167], [2.04, 9.004, 2.793], [5.842, 5.345, 6.606], [5.584, 4.403, 8.024], [3.959, 8.008, 3.891], [8.521, 6.648, 6.81], [8.183, 0.908, 0.025], [8.745, 5.887, 8.728], [7.022, 0.331, 2.408], [7.935, 4.815, 2.057], [7.804, 4.841, 10.038], [7.185, 3.835, 7.309], [8.671, 9.701, 0.005], [9.946, 9.984, 7.632], [7.76, 9.588, 4.454]], "N": [[6.492, 4.757, 2.127], [0.644, 9.111, 2.48], [2.607, 5.294, 3.474], [4.279, 1.283, 4.839], [8.55, 5.079, 3.318], [0.177, 3.817, 2.126], [4.322, 5.763, 1.715], [4.393, 9.368, 3.46], [7.104, 8.3, 4.228], [8.626, 4.594, 0.808], [0.49, 6.621, 2.82], [2.004, 2.694, 3.626], [8.959, 9.867, 5.116], [6.911, 3.352, 4.067], [4.492, 3.612, 3.114], [4.784, 7.203, 4.752], [9.611, 7.53, 6.269], [0.359, 4.641, 4.772], [6.88, 0.299, 3.914], [5.586, 9.342, 5.866], [2.613, 7.787, 3.354], [3.717, 0.906, 2.118], [0.955, 1.432, 1.759]], "Si": [[10.292, 9.17, 9.49], [3.556, 1.24, 6.492], [3.899, 3.262, 7.796], [2.753, 6.012, 6.753], [10.24, 5.11, 3.259], [2.381, 1.187, 0.824], [3.635, 2.159, 3.487], [0.68, 3.451, 9.652], [8.548, 8.29, 1.446], [5.616, 8.856, 0.416], [2.01, 4.144, 4.638], [3.419, 8.282, 10.344], [4.462, 9.639, 7.174], [2.981, 3.059, 10.04], [2.424, 6.353, 9.562], [5.256, 10.354, 4.562], [6.141, 0.391, 8.2], [10.343, 0.233, 2.437], [4.112, 5.06, 0.121], [2.004, 9.977, 9.832], [0.755, 7.302, 6.925], [7.565, 1.864, 4.636], [7.458, 1.828, 6.92], [7.249, 9.094, 9.18], [4.172, 7.51, 8.205], [10.235, 3.972, 6.215], [0.123, 6.806, 9.127], [1.297, 9.64, 6.481], [9.202, 2.148, 9.305], [6.369, 1.815, 9.998], [5.424, 0.636, 1.253], [9.717, 0.982, 4.638]]}}, "notes_on_the_results": {"known_limit": "A later test found that the cells of amorphous B₄₅Si₃₂N₂₃ at 2.459 g/cm³ (a packing of 92) have partly unmixed. On average, N is 44% of the atoms in a cell's richer half and 2% in the other, where a random mix would give about 30% and 16%. The means over the cells may therefore depend on their size, and needn't be a uniform film's. "}, "run_times": ["melt and quenches on learned NEPs in LAMMPS, and an anneal on PET-MAD-S 1.6, 6 runs (100 atoms): 3,768 to 6,549 s each on 4 vCPUs (AMD EPYC).", "r²SCAN+rVV10 relaxation in VASP, 6 runs (100 atoms): 401 to 1,263 s each on 16 vCPUs (AMD EPYC, Intel Xeon).", "r²SCAN response to a field in VASP, 4 runs (100 atoms): 969 to 2,543 s each on 16 vCPUs (AMD EPYC, Intel Xeon).", "r²SCAN+rVV10 force constants in VASP, 4 runs (100 atoms): 301 to 694 s each on 16 vCPUs (AMD EPYC, Intel Xeon).", "r²SCAN+rVV10 elastic constants in VASP, 6 runs (100 atoms): 505 to 1,773 s each on 16 vCPUs (AMD EPYC, Intel Xeon).", "HSE06 levels in VASP, 4 runs (100 atoms): 54 to 96 s each on 16 vCPUs (AMD EPYC, Intel Xeon).", "r²SCAN optical spectrum in VASP, 4 runs (100 atoms): 251 to 494 s each on 16 vCPUs (AMD EPYC, Intel Xeon)."]}